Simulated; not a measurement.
{"formula": "C12H8CoN8", "space_group": "P-1", "property": "relaxed structure and formation energy", "method": {"name": "r²SCAN+rVV10", "program": "dft", "known_error": "On molecular and organic crystals with hydrogen in our tests, none with a Hubbard U, it put 14 formation energies 0.1 eV per atom below their measured enthalpies, and made volumes 5% too small, on average. Its competing phases and elements may have used one too. Put on one zero, their energies agreed within 0.13 meV per atom in nine of ten, but about one magnetic run in fifty ended in another state."}, "notes": ["DFT took every step of the relaxation. No distortion of lower symmetry was looked for, except any that an order of spins or orbitals brings, so the crystal may be unstable against one.", "The hull is built from a list of measured and predicted phases of these elements, in the same method. Most of those were relaxed by a learned potential and then loosely by DFT, which in a few left the potential's cell as it was.", "In our tests the cohesive energies of 22 transition metals missed by 0.4 eV per atom on average, and a compound carries its elements' errors in proportion.", "The formation energy leaves out zero-point energy, which matters with so much hydrogen.", "An organic compound can lie far above the hull and still keep, since its bonds change only over high barriers.", "The groups are judged by their atoms' distances, and leave out bonds to metals.", "A label such as C1 counts that element's sites, in the structure's order.", "The formation energy is relative to ferromagnetic fcc Co (lower in r²SCAN+rVV10 than its usual form), graphite, N₂ molecules and H₂ molecules.", "Our list of phases has no other structure of this formula, so none was compared.", "r²SCAN makes azides too stable beside N₂. In our tests without dispersion, 11 metal azides all came out below their measured formation enthalpies (Gray and Waddington, 1956, Proc. R. Soc. Lond. A 235, 106), by 0.5 to 1.1 eV for each N₃ group. So an azide can seem stable though the real one would release energy by giving off N₂.", "Its gap is called direct or indirect in the zone of the magnetic cell, which is twice as large as the crystal's primitive cell and folds its bands.", "Without a U, the gap in r²SCAN+rVV10 of a compound with moments on an open d shell can be several times too narrow.", "r²SCAN+rVV10 can choose the wrong magnetic order, or give one to a crystal that really has none."], "structure": {"cell": {"a": 6.747, "b": 9.889, "c": 10.356, "alpha": 110.93, "beta": 102.63, "gamma": 104.68}, "sites": [["Co", "2i", 0.0885, 0.3822, 0.3946], ["C", "2i", -0.0072, 0.2959, 0.0636], ["C", "2i", 0.097, 0.8055, 0.0869], ["C", "2i", 0.1647, 0.8989, 0.8774], ["C", "2i", 0.1568, 0.866, 0.5201], ["C", "2i", 0.2029, 0.9426, 0.7654], ["C", "2i", 0.2202, 0.9588, 0.1317], ["C", "2i", 0.2581, 0.01, 0.0259], ["C", "2i", 0.2785, 0.017, 0.5474], ["C", "2i", 0.3275, 0.098, 0.8035], ["C", "2i", 0.3632, 0.1337, 0.6887], ["C", "2i", 0.383, 0.1666, 0.0614], ["C", "2i", 0.4141, 0.2093, 0.9539], ["N", "2i", 0.0387, 0.7492, 0.8339], ["N", "2i", 0.1179, 0.8293, 0.6257], ["N", "2i", 0.1548, 0.5125, 0.6176], ["N", "2i", 0.2, 0.4747, 0.7147], ["N", "2i", 0.2414, 0.4394, 0.8093], ["N", "2i", 0.3049, 0.5656, 0.3788], ["N", "2i", 0.3473, 0.2974, 0.4392], ["N", "2i", 0.4794, 0.6323, 0.4699], ["H", "2i", 0.0618, 0.7608, 0.1641], ["H", "2i", 0.0969, 0.416, 0.1028], ["H", "2i", 0.0892, 0.7727, 0.4098], ["H", "2i", 0.2878, 0.0426, 0.2466], ["H", "2i", 0.3026, 0.0412, 0.4569], ["H", "2i", 0.4502, 0.2508, 0.1762], ["H", "2i", 0.458, 0.2518, 0.7135], ["H", "2i", 0.5058, 0.3288, 0.9811]], "relaxed_in": "r²SCAN+rVV10", "before_relaxation": {"source": "a measured one from the Crystallography Open Database", "space_group": "P-1", "cell": {"a": 7.002, "b": 10.049, "c": 10.491, "alpha": 109.83, "beta": 103.63, "gamma": 105.78}, "sites": [["Co", "2i", 0.0895, 0.3877, 0.3967], ["C", "2i", 0.0005, 0.3017, 0.0652], ["C", "2i", 0.0878, 0.7985, 0.0844], ["C", "2i", 0.1602, 0.8932, 0.879], ["C", "2i", 0.1608, 0.8694, 0.528], ["C", "2i", 0.2012, 0.9389, 0.7694], ["C", "2i", 0.2094, 0.9478, 0.1286], ["C", "2i", 0.251, 0.0016, 0.0256], ["C", "2i", 0.2809, 0.0184, 0.5577], ["C", "2i", 0.3254, 0.0921, 0.8085], ["C", "2i", 0.3613, 0.1299, 0.6961], ["C", "2i", 0.377, 0.157, 0.0625], ["C", "2i", 0.4099, 0.2009, 0.9589], ["N", "2i", 0.0338, 0.7438, 0.8343], ["N", "2i", 0.1192, 0.828, 0.6303], ["N", "2i", 0.1501, 0.513, 0.6192], ["N", "2i", 0.2012, 0.4757, 0.716], ["N", "2i", 0.249, 0.441, 0.8095], ["N", "2i", 0.3118, 0.5738, 0.3851], ["N", "2i", 0.3416, 0.2993, 0.4387], ["N", "2i", 0.4854, 0.6351, 0.4732], ["H", "2i", 0.0627, 0.7624, 0.1521], ["H", "2i", 0.0859, 0.4035, 0.0945], ["H", "2i", 0.1067, 0.7947, 0.4327], ["H", "2i", 0.2657, 0.015, 0.2269], ["H", "2i", 0.3063, 0.042, 0.4833], ["H", "2i", 0.437, 0.2287, 0.1593], ["H", "2i", 0.4395, 0.2305, 0.7166], ["H", "2i", 0.4885, 0.3032, 0.985]]}}, "values": {"formation_energy_eV_per_atom": 0.115, "energy_above_hull_meV_per_atom": 274, "cohesive_energy_eV_per_atom": 5.21, "band_gap_eV": 1.4, "gap_is_direct": true, "least_direct_gap_eV": 1.4, "density_g_per_cm3": 1.83, "volume_Å3_per_atom": 10.11, "magnetic_order": "antiferromagnetic", "kind_of_order_is_decided_in_this_method": true, "net_moment_μB_per_formula_unit": 0.0, "covalent_groups_of_non_metals_per_formula_unit": {"C12H8N2": 1, "N3": 2}, "dimensions_of_bonding": 1, "is_polar": false, "nearest_neighbours_Å": {"C–H": 1.08, "N–N": 1.15, "C–N": 1.32, "C–C": 1.36, "Co–N": 2.08}, "neighbours": {"Co": "6 N at 2.08 to 2.16 Å [CoN₆ octahedron, angles 79 to 98°; 1 more N at 2.85 Å]", "C1 and C4": "1 H at 1.08 Å, 1 N at 1.32 to 1.33 Å and 1 C at 1.40 Å (N–C–C 123°)", "C2, C6, C8, C10, C11 and C12": "1 H at 1.08 to 1.09 Å and 2 C at 1.36 to 1.43 Å (C–C–C 119 to 121°)", "C3 and C5": "1 N at 1.35 Å and 2 C at 1.41 to 1.43 Å", "C7 and C9": "3 C at 1.41 to 1.43 Å", "N1 and N2": "2 C at 1.32 to 1.35 Å (118° apart) and 1 Co at 2.09 to 2.11 Å", "N3": "1 N at 1.20 Å and 2 Co at 2.08 and 2.16 Å", "N4 and N8": "2 N at 1.15 to 1.20 Å (178 to 179° apart)", "N5": "1 N at 1.15 Å", "N6 and N7": "1 N at 1.17 to 1.18 Å and 1 Co at 2.10 to 2.15 Å (N–N–Co 117 to 127°)", "H1, H2, H3, H4, H5, H6, H7 and H8": "1 C at 1.08 to 1.09 Å"}, "shortest_distances_of_other_pairs_Å": {"Co–Co": 3.25}, "lowest_mixture_of_other_formulas": [{"formula": "C3H6N6", "space_group": "P2_1/c", "share_of_atoms": 0.69, "formation_energy_eV_per_atom": -0.23}, {"formula": "C", "share_of_atoms": 0.276}, {"formula": "Co", "share_of_atoms": 0.035}], "energy_above_that_mixture_meV_per_atom": 274}, "measured": ["Measured at an unlisted temperature: a = 7.002 Å, b = 10.049 Å, c = 10.491 Å, α = 109.83°, β = 103.63° and γ = 105.78° (Gao et al., Acta Crystallographica E, 2012; COD 2234025). The relaxed volume is 5.8% smaller. In the measured cell, the relaxed fractional coordinates put every atom but H within 0.12 Å of its measured place, and every H within 0.28 Å. A measured place of H is often rough, above all where it was found with X-rays, which hardly see H and put it too near the atom that it is bonded to."], "notes_on_the_results": {"notes": ["Its volume ends 6% smaller than in the measured structure from which it began. The calculation leaves out thermal and zero-point expansion.", "Through its 6 N, Co shares an edge with 1 Co. That count leaves out C.", "The strongest bonds, judged by their lengths, form chains, and the shortest contact between those is H–H at 2.16 Å. Between atoms other than H it is C–C at 3.21 Å.", "Started from a learned potential's guess instead, DFT ends with 58 of the 58 atoms over 0.15 Å from the places that are given, by up to 2.02 Å for N, in a cell that is strained by up to 33%. That is 532 meV higher for all 58 atoms together, or 9 meV per atom."]}, "run_times": {"relaxation_and_ground_state": ["The learned potential PET-OMat, first guess at the structure, which DFT may not use (58 atoms): 41 s on 4 vCPUs (Intel Xeon).", "r²SCAN+rVV10 single point, 47 runs: from 7 s (58 atoms, 12 k-points, light settings) to 31 s (58 atoms, 18 k-points, spin-polarised) on 16 vCPUs (AMD EPYC), summing to 14 min.", "r²SCAN+rVV10 relaxation, 14 runs: from 22 s (58 atoms, 45 k-points, 2 steps) to 4.6 min (58 atoms, 36 k-points, spin-polarised, 21 steps) on 16 vCPUs (AMD EPYC), summing to 24 min.", "r²SCAN+rVV10 single point with band energies, 2 runs (116 atoms, 48 k-points, spin-polarised): 3.9 min (bands at 53 k-points) and 4.6 min (bands at 77 k-points) on 16 vCPUs (AMD EPYC).", "Together these used 13 vCPU-hours."]}}